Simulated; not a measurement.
{"formula": "CaZnSiO4", "space_group": "Cmcm", "property": "Bader charges", "method": {"name": "r²SCAN, with Bader's analysis of the density", "program": "our DFT code", "known_error": "In our tests on over 100 crystals, our DFT code's and VASP's mean charges of an element differed by 0.01 e in the median, and by about 0.3 e at most, in perchlorates, where our DFT code's match a calculation with all the electrons."}, "notes": ["A Bader charge is not an oxidation state: in a salt it's usually smaller, and in an alloy it also counts how the atoms share the space.", "Our own script averages the atoms' charges, and gives any maximum of the density on a bond between two like atoms of a non-metal or metalloid to those atoms.", "The remaining notes are on the crystal's structure and ground state.", "The gap in r²SCAN is typically 20 to 30% too narrow, by our tests."], "values": {"mean_charges_e": {"Ca": 1.62, "Zn": 1.32, "Si": 3.3, "O": -1.56}, "mean_basin_volumes_Å3": {"Ca": 11.3, "Zn": 11.0, "Si": 2.8, "O": 14.8}}, "structure": {"cell": {"a": 5.976, "b": 9.013, "c": 6.248}, "sites": [["Ca", "4a", 0, 0, 0], ["Zn", "4c", 0, 0.3412, 0.25], ["Si", "4c", 0, 0.6389, 0.25], ["O", "8f", 0, 0.2577, 0.5357], ["O", "8g", 0.2147, 0.5234, 0.25]], "relaxed_in": "r²SCAN", "starting_structure": "a calculated one from the Alexandria database"}, "ground_state": {"method": "r²SCAN", "program": "our DFT code", "energy_above_hull_meV_per_atom": 54, "magnetic_order": "none"}, "run_times": {"this_property": ["Our DFT code, r²SCAN single point with Bader charges (14 atoms, 240 k-points): 24 s on 4 vCPUs (AMD EPYC)."]}}